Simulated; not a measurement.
{"material": "amorphous Al₆₃Si₃₇ oxynitride with 22% N", "family": "amorphous high-κ oxides", "design": {"base": "Al", "second": "Si", "second_percent": 37, "third": null, "third_percent": 0, "fourth": null, "fourth_percent": 0, "nitrogen": 22}, "nominal_atomic_percent": {"Al": 25.02, "N": 13.26, "O": 47.02, "Si": 14.69}, "method": "One cell of this glass, which learned potentials quenched from the melt and DFT then relaxed. One cell's values scatter about the glass's. Springs kept the hot anions from pairing. So fast a quench leaves more disorder than a real glass has, and the composition may really crystallise or unmix. VASP then calculated the cells in r²SCAN+rVV10 at one k-point, without spin. A cell counts as relaxed if no force is over 0.15 eV/Å. A learned potential proposes how the ions follow a strain or a field, and directions in which it slides are pinned. That can leave one cell's modulus a fifth too high. The moduli are Voigt's averages, an upper bound. Neighbours are counted within 1.32 times the cation's usual distance to its three nearest anions, and their means are over the cations. The mean bond length averages each kind of bond's median. The formation energy is from the elements' crystals and molecules, whose runs had their own cutoff and k-meshes, with no correction. The electrons' responses are plain r²SCAN's. The spectrum is of independent electrons on a finer mesh, with the empty bands raised by HSE06's shift. Tauc's line is fitted where α is 30,000 to 200,000 per cm, and no gap is given where it ends well below the cells' lowest transitions. The index is at 633 nm, from ε∞ in a finite field, with that spectrum's dispersion.", "check_against_measurements": {"summary": "Against measurements on dense films and bulk glasses of oxides and oxynitrides, this method's mean error, and its root-mean-square error in a change, were: density 1% low and 5% (45 cases); Young's modulus 18% low and 21% (29 cases); index 1% high and 3% (34 cases); dielectric constant κ 3% low and 37% (76 cases); Tauc gap 13% low and 23% (31 cases, and 1 with no value). Over amorphous materials of all sorts, they were 1% high and 2% for 50 bond lengths, and 1% high and 13% for 53 coordination numbers. No formation energy or thermal conductivity was compared.", "properties": {"density": {"bar": "met", "least_change_taken_as_resolved": "12%"}, "Young's modulus": {"bar": "missed, with an error in a change of 21% (23% among films), against a bar of 11% and 64% for predicting no change", "least_change_taken_as_resolved": "26%"}, "refractive index": {"bar": "missed, with an error in a change of 4.1% among films, against a bar of 3.5% and 19% for predicting no change", "least_change_taken_as_resolved": "7%"}, "dielectric constant κ": {"bar": "missed, with an error in a change of 37% (45% among films), against a bar of 15% and 90% for predicting no change", "least_change_taken_as_resolved": "57%"}, "Tauc gap": {"bar": "missed, with an error in a change of 23%, against a bar of 9% and 39% for predicting no change", "least_change_taken_as_resolved": "26%"}, "mean bond length": {"bar": "missed, with an error in a change of 2.7% among films, against a bar of 2% and 22% for predicting no change", "least_change_taken_as_resolved": "4%"}, "mean coordination number": {"bar": "missed, with an error in a change of 13% (15% among films), against a bar of 10% and 69% for predicting no change", "least_change_taken_as_resolved": "17%"}}}, "atoms_in_the_cell": {"Al": 26, "N": 14, "O": 48, "Si": 15}, "density_g_per_cm3": 2.866, "youngs_modulus_gpa": 148.017, "mean_coordination": 4.195, "mean_bond_length_angstrom": 1.767, "formation_energy_ev_per_atom": -2.626, "static_dielectric_constant": 6.928, "refractive_index": 1.707, "tauc_gap_ev": 5.373, "bulk_modulus_gpa": 102.957, "shear_modulus_gpa": 58.719, "electronic_dielectric_constant": 2.86, "hse06_gap_between_levels_at_gamma_ev": 4.428, "failures": [], "structure_from_the_learned_potential": {"cubic_cell_side_angstrom": 10.669, "positions_angstrom": {"Al": [[1.517, 2.587, 4.621], [3.395, 8.639, 1.691], [5.188, 4.717, 5.11], [7.951, 3.647, 6.03], [1.073, 9.961, 0.473], [10.591, 6.207, 2.612], [1.408, 8.325, 6.602], [0.925, 1.288, 2.325], [3.363, 7.757, 9.448], [9.775, 1.311, 9.897], [3.629, 4.52, 9.796], [1.323, 2.443, 10.161], [6.353, 1.666, 5.658], [0.19, 3.434, 7.476], [0.985, 0.382, 5.971], [6.234, 6.179, 9.567], [7.286, 3.583, 3.476], [8.625, 3.787, 9.057], [9.455, 8.359, 1.532], [8.013, 0.301, 1.665], [3.7, 7.679, 4.802], [1.186, 8.981, 3.57], [6.878, 1.205, 9.592], [5.329, 9.56, 9.811], [1.237, 6.313, 8.504], [8.627, 9.395, 9.795]], "N": [[2.26, 0.9, 4.7], [6.419, 6.14, 1.998], [0.515, 1.111, 0.494], [3.743, 9.359, 5.683], [5.154, 6.578, 4.493], [9.366, 0.075, 8.628], [7.103, 2.832, 8.876], [6.149, 3.416, 6.353], [4.324, 3.317, 8.646], [8.55, 7.644, 9.1], [10.412, 2.962, 9.247], [7.967, 2.276, 4.665], [7.909, 5.269, 10.192], [9.207, 6.532, 1.243]], "O": [[5.255, 7.668, 9.661], [3.732, 4.764, 6.08], [8.093, 9.322, 1.04], [3.977, 9.393, 8.632], [6.965, 10.057, 9.485], [1.137, 5.192, 2.002], [1.594, 4.312, 4.726], [3.975, 7.072, 1.325], [0.739, 9.264, 5.216], [5.088, 0.907, 9.729], [2.0, 2.701, 2.602], [8.563, 9.044, 6.744], [3.778, 4.672, 2.17], [9.156, 3.97, 7.243], [8.165, 4.023, 2.045], [1.297, 10.21, 2.292], [2.286, 7.681, 8.027], [7.265, 0.678, 6.811], [0.016, 7.488, 7.375], [6.046, 5.329, 8.101], [5.09, 5.134, 10.658], [9.701, 0.503, 5.785], [10.628, 1.942, 3.754], [2.435, 8.844, 0.167], [10.087, 5.978, 4.255], [2.397, 3.679, 0.227], [5.624, 3.735, 3.731], [2.466, 1.501, 9.288], [4.055, 0.903, 7.325], [1.778, 10.111, 7.294], [6.409, 0.67, 2.166], [2.725, 8.158, 3.322], [10.302, 9.034, 0.096], [3.966, 10.325, 2.973], [7.841, 4.855, 4.732], [8.492, 6.545, 6.447], [9.014, 0.208, 3.088], [10.601, 5.859, 9.566], [0.037, 7.996, 2.693], [8.255, 1.289, 0.213], [1.294, 4.928, 7.284], [2.221, 6.861, 5.59], [0.828, 2.247, 6.359], [7.869, 7.342, 3.94], [5.125, 0.901, 4.788], [2.746, 6.003, 9.57], [5.99, 8.767, 3.067], [4.855, 9.557, 0.889]], "Si": [[7.84, 5.408, 1.293], [3.968, 1.686, 8.777], [6.308, 7.204, 3.432], [3.747, 0.116, 4.596], [9.066, 7.685, 7.449], [8.67, 10.629, 7.094], [3.452, 10.056, 7.231], [5.449, 10.097, 2.319], [8.652, 6.268, 4.865], [9.221, 6.428, 10.114], [2.3, 4.125, 1.857], [4.805, 5.747, 1.505], [9.24, 1.229, 4.321], [2.231, 5.212, 5.878], [5.88, 3.704, 8.021]]}}, "structure_relaxed_by_dft": {"cubic_cell_side_angstrom": 10.653, "positions_angstrom": {"Al": [[1.517, 2.582, 4.605], [3.392, 8.636, 1.702], [5.174, 4.703, 5.092], [7.932, 3.636, 6.017], [1.071, 9.944, 0.467], [10.577, 6.201, 2.615], [1.399, 8.314, 6.598], [0.914, 1.285, 2.308], [3.361, 7.754, 9.436], [9.766, 1.309, 9.877], [3.631, 4.518, 9.792], [1.318, 2.44, 10.139], [6.339, 1.653, 5.65], [0.188, 3.428, 7.464], [0.992, 0.386, 5.968], [6.231, 6.178, 9.55], [7.268, 3.569, 3.458], [8.618, 3.79, 9.039], [9.433, 8.356, 1.545], [8.0, 0.299, 1.663], [3.694, 7.662, 4.799], [1.179, 8.971, 3.57], [6.863, 1.213, 9.593], [5.326, 9.55, 9.793], [1.242, 6.307, 8.494], [8.616, 9.386, 9.786]], "N": [[2.271, 0.906, 4.701], [6.422, 6.138, 2.003], [0.511, 1.11, 0.488], [3.751, 9.344, 5.674], [5.15, 6.565, 4.49], [9.367, 0.069, 8.614], [7.094, 2.837, 8.868], [6.129, 3.403, 6.336], [4.313, 3.317, 8.633], [8.53, 7.636, 9.088], [10.39, 2.964, 9.237], [7.953, 2.266, 4.65], [7.9, 5.263, 10.174], [9.195, 6.528, 1.247]], "O": [[5.25, 7.66, 9.65], [3.726, 4.751, 6.066], [8.065, 9.304, 1.036], [3.977, 9.384, 8.622], [6.96, 10.051, 9.466], [1.125, 5.186, 1.983], [1.58, 4.307, 4.712], [3.988, 7.073, 1.357], [0.74, 9.26, 5.216], [5.076, 0.91, 9.72], [1.982, 2.697, 2.595], [8.538, 9.029, 6.729], [3.765, 4.666, 2.171], [9.141, 3.961, 7.224], [8.159, 4.007, 2.03], [1.288, 10.196, 2.288], [2.291, 7.673, 8.011], [7.256, 0.681, 6.8], [0.011, 7.479, 7.373], [6.038, 5.33, 8.082], [5.091, 5.131, 10.648], [9.688, 0.499, 5.78], [10.61, 1.927, 3.749], [2.433, 8.826, 0.171], [10.083, 5.962, 4.26], [2.394, 3.672, 0.22], [5.608, 3.731, 3.707], [2.449, 1.491, 9.26], [4.068, 0.905, 7.309], [1.781, 10.098, 7.29], [6.399, 0.687, 2.152], [2.716, 8.147, 3.328], [10.278, 9.024, 0.105], [3.948, 10.297, 2.95], [7.828, 4.841, 4.711], [8.476, 6.523, 6.444], [8.993, 0.183, 3.09], [10.586, 5.851, 9.549], [0.028, 7.988, 2.708], [8.253, 1.277, 0.209], [1.291, 4.92, 7.276], [2.212, 6.851, 5.589], [0.822, 2.242, 6.348], [7.87, 7.335, 3.938], [5.143, 0.872, 4.747], [2.746, 5.999, 9.562], [5.992, 8.771, 3.078], [4.862, 9.541, 0.882]], "Si": [[7.831, 5.4, 1.29], [3.958, 1.687, 8.763], [6.304, 7.201, 3.435], [3.744, 0.113, 4.582], [9.041, 7.673, 7.443], [8.66, 10.611, 7.089], [3.458, 10.042, 7.218], [5.445, 10.091, 2.313], [8.641, 6.251, 4.862], [9.21, 6.426, 10.104], [2.292, 4.118, 1.846], [4.807, 5.739, 1.517], [9.222, 1.217, 4.318], [2.223, 5.201, 5.869], [5.869, 3.704, 8.005]]}}, "run_times": ["melt and quench on the learned potential PET-MAD-S 1.6 (with VASP's single points, to correct its pressure), 6 runs (98 to 103 atoms): 5,021 to 9,996 s each on 4 vCPUs (AMD EPYC).", "r²SCAN+rVV10 relaxation in VASP, 6 runs (98 to 103 atoms): 183 to 346 s each on 16 vCPUs (AMD EPYC, Intel Xeon).", "r²SCAN response to a field in VASP, 4 runs (98 to 103 atoms): 416 to 897 s each on 16 vCPUs (AMD EPYC, Intel Xeon).", "r²SCAN+rVV10 force constants in VASP, 4 runs (98 to 103 atoms): 334 to 507 s each on 16 vCPUs (AMD EPYC, Intel Xeon).", "r²SCAN+rVV10 elastic constants in VASP, 6 runs (98 to 103 atoms): 583 to 1,177 s each on 16 vCPUs (AMD EPYC, Intel Xeon).", "HSE06 levels in VASP, 4 runs (98 to 103 atoms): 84 to 141 s each on 16 vCPUs (AMD EPYC, Intel Xeon).", "r²SCAN optical spectrum in VASP, 4 runs (98 to 103 atoms): 272 to 474 s each on 16 vCPUs (AMD EPYC, Intel Xeon)."]}